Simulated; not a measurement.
{"formula": "SrNi2TeO6", "space_group": "R3", "property": "refractive index and optical absorption", "method": {"name": "r²SCAN+U by independent particles, moved to HSE06's gap, without excitons, local fields, phonons or spin–orbit coupling", "program": "dft", "known_error": "We have no test on magnets, and in our tests on 54 other crystals with direct gaps over 1.2 eV, it missed the refractive index measured below the gap by 3% on average."}, "notes": ["In a magnet one shift for all transitions is crude, and those within an ion's own shell, which colour many such crystals, are missing. If p, d or f levels of Te form a band edge, spin–orbit coupling mixes them, which can brighten a weak or forbidden transition, though not one that parity forbids, and can shrink the spread between polarisations.", "The onsets share the error of HSE06's gap. In our tests on 44 magnetic insulators of 3d metals, HSE06 missed the measured gap, mostly an edge of absorption, by 0.7 eV on average, and was usually too wide.", "The remaining notes are on the crystal's structure and ground state.", "In our tests on oxides of divalent Mn or Ni, the gap in r²SCAN with a U was mostly too narrow, by up to 1.8 eV.", "r²SCAN+U can choose the wrong magnetic order, or give one to a crystal that really has none."], "caution": "Some of these results are doubtful; see the notes after them.", "structure": {"cell": {"a": 5.451, "c": 13.595}, "sites": [["Sr", "3a", 0, 0, 0], ["Ni", "3a", 0, 0, 0.2462], ["Ni", "3a", 0, 0, 0.5446], ["Te", "3a", 0, 0, 0.749], ["O", "9b", 0.0182, 0.6286, 0.4918], ["O", "9b", 0.1165, 0.3644, 0.3212]], "relaxed_in": "r²SCAN+U (U = 2.4 eV on Ni)", "starting_structure": "a calculated one from the Open Quantum Materials Database"}, "values": {"refractive_index_at_long_wavelengths": 2.0, "electronic_permittivity": 4.01, "refractive_index_at_589_nm": 2.05, "refractive_index_at_589_nm_by_polarisation": {"across c": 2.05, "along c": 2.06}, "birefringence_at_long_wavelengths": 0.008, "birefringence_at_589_nm": 0.009, "abbe_number": 28, "onset_of_direct_absorption_at_1_per_μm_eV": 4.17, "onset_above_band_gap_eV": 0.83, "onset_of_direct_absorption_at_10_per_μm_eV": 4.63, "direct_absorption_at_589_nm_per_μm": 0, "efficiency_of_an_ideal_solar_cell_0.5_μm_thick_by_direct_absorption_percent": 0.3}, "ground_state": {"method": "r²SCAN+U", "program": "dft", "energy_above_hull_meV_per_atom": 107, "magnetic_order": "antiferromagnetic"}, "notes_on_the_results": {"notes": ["Every transition is moved up by 1.00 eV, which makes the least direct gap 3.35 eV, as in HSE06. That is also its band gap.", "The transition across r²SCAN+U's least direct gap is weak: its Kane energy 2|p|²/m is 0.06 eV, as a mean over polarisations (0.08 across c and 0.00 along c). The first transition at that point whose mean Kane energy is 1 eV or more lies 0.95 eV higher.", "Direct absorption that is under 1 per μm, but can still matter in a thick piece, begins at the least direct gap of 3.35 eV.", "Some polarisation reaches 1 per μm at 4.09 eV, and at 4.27 eV all of them do, a spread of 0.18 eV. By axis, it is first reached at 4.13 eV across c and 4.27 eV along c.", "Up to 10 eV, the mean ε₂, smoothed by 0.1 eV, has a peak of 3.4 at 5.6 eV.", "The order of its spins splits polarisations that the given structure makes alike, so the spread of the onsets is unsure, and the birefringence may owe something to that order.", "The remaining notes are on the crystal's structure and ground state.", "The crystal lies 107 meV per atom above another structure of this formula, one from our own calculations in space group C2/m."]}, "run_times": {"this_property": ["HSE06 single point (20 atoms, 32 k-points, spin-polarised): 76 s on 16 vCPUs (Intel Xeon).", "r²SCAN+U single point with independent-particle optics (20 atoms, 200 k-points, 182 bands, k·p interpolation between the k-points, spin-polarised): 3.8 min on 16 vCPUs (Intel Xeon).", "r²SCAN+U single point with independent-particle optics (20 atoms, 200 k-points, 1 k-point for the optics, 58 empty bands, spin-polarised): 3.8 min on 16 vCPUs (Intel Xeon).", "Together these used 2.4 vCPU-hours."]}}